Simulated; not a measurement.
{"title": "N₂H₄(g) → NH₂* + NH₂*, at an adatom and the nearest rest atom (bare In and bare In) on InN(0001)-2×2 with In adatoms", "sort": "dissociative adsorption", "process": "epitaxy on InN from the vapour, or its doping, pretreatment or contamination", "equation": "N₂H₄(g) → NH₂* + NH₂*", "surface": "InN(0001)-2×2 with In adatoms: the face that ends in In, with one adatom over a second-layer atom (the T4 site) and one rest atom in each 2×2 unit. It is clean. The site is an adatom and the nearest rest atom (In and In), which are bare. In the equation, * marks a group on the surface.", "molecules": ["hydrazine"], "series": [{"series": "dissociative adsorption, as the crystal changes (reaction: N₂H₄(g) → NH₂* + NH₂*; face: (0001)-2×2 with metal adatoms; cover of the other sites: none; site: an adatom and the nearest rest atom)", "what_changes": "the crystal", "here": "InN, at an adatom and the nearest rest atom (bare In and bare In)"}, {"series": "dissociative adsorption, as the reaction changes (crystal: InN; face: (0001)-2×2 with metal adatoms; cover of the other sites: none; at an adatom and the nearest rest atom (bare In and bare In))", "what_changes": "the reaction", "here": "N₂H₄(g) → NH₂* + NH₂*"}, {"series": "dissociative adsorption, as the face changes (reaction: N₂H₄(g) → NH₂* + NH₂*; crystal: InN; cover of the other sites: none)", "what_changes": "the face", "here": "(0001)-2×2 with metal adatoms, at an adatom and the nearest rest atom (bare In and bare In)"}], "method": {"slab": "The slab has 8 atomic layers, and was built at the bulk's r²SCAN+rVV10 lattice constants. Its lowest two layers are held, as is the underside's ending of H on three dangling bonds in four and BF₃ on the fourth. The top's reconstruction and cover were chosen, and weren't tested against others. For this record DFT relaxed all but the 45 held atoms of the slab's 120 (In₅₁B₃N₄₈H₉F₉), in a periodic cell of 12.25 by 12.25 Å at 120° (1.30 nm²) that is 30 Å high.", "dft": "Plane-wave PAW DFT in our DFT code, with a cutoff of 570 eV (around which the plane waves fade out), a 2×2 mesh of k-points shifted from Γ by 0.5 and 0.5 of a step, Gaussian smearing of 0.02 eV and a dipole correction. Each gas is one molecule in a box, at the same cutoff. Structures were converged on r²SCAN+rVV10's own forces, to 0.03 eV/Å unless a doubt says otherwise, by our optimiser, in which a learned potential only chooses the next point. Each energy is then a single point with a search for lower electronic states, magnetic ones included. The values in HSE06-D3(BJ), rev-vdW-DF2 and RPBE are such single points on r²SCAN+rVV10's structures, and not those methods' own minima or saddles. RPBE has no dispersion term, so can put a state that dispersion binds, as it does a large adsorbed molecule, far too high.", "search": "Paths were searched with the potential PET-MAD (PET-MAD-S 1.6, learned from r²SCAN without spin), with D3(BJ) added. From 2 choices of reacting atoms it relaxed 103 poses with the bonds half made, tried to climb from 9 of them to saddles, and drove the bonds from 10 other starts, and found 19 paths, repeats included. The choices were of these sorts: NH₂ goes to the In adatom and NH₂ to the In rest atom; NH₂ goes to the In rest atom and NH₂ to the In adatom. 3 of the lowest paths were then tried in DFT. The record gives one that runs downhill from the gas if there is one, and otherwise the lowest, preferring those without side reactions. Each saddle has a negative curvature in DFT, and was followed down on both sides. A lower path, or another reaction altogether, may exist. Any barrier between the gas and the path's start wasn't searched for in DFT.", "zero_point_terms": "They are harmonic, from the vibrations of 14 atoms at and around the reacting bonds, with all the others held. Each is for r²SCAN+rVV10's own states, and needn't suit a method whose value is between others.", "warnings": "The optimiser's points go through the program's interface for dynamics, which can warn of a trajectory's energy whenever the search jumps to an unrelated structure. A real change of electronic state at a given structure shows against its single point, and is then listed as a doubt."}, "known_errors": ["This sort of step missed our check against measurements. Against 3 measured activation energies of hydrides' and HCl's sticking on Si(001) and Ge(001), with zero-point terms added and the lowest of our mechanisms for each, r²SCAN+rVV10 was off by 0.33 eV on average (98% of their mean size), and too low in each. On the same structures the error was 0.26 eV (77%) in HSE06-D3(BJ), 0.21 eV (62%) in rev-vdW-DF2, 0.19 eV (57%) in RPBE. An apparent activation energy of sticking is only a rough measure of the saddle's energy from the gas.", "In 94 random steps of this kind, a second search with two to four times the tries found a path more than 0.1 eV lower, or one with no barrier, in 6, where barriers averaged 1.0 eV. Six slower ones hadn't ended, and neither search can find a mechanism that wasn't among its routes.", "On our structures, mostly of non-metals, VASP's single points repeated 133 of r²SCAN+rVV10's barriers to 0.008 eV on average (1% of their mean size), and 159 reaction energies to 0.012 eV (1%). A finer k-mesh moved such values by under 0.01 eV on average (under 1%), and by 0.17 eV at most.", "Energies are electronic ones, extrapolated to no smearing, with no zero-point, thermal or entropy terms and no spin–orbit coupling. They hold for this slab and coverage, and the slab's size wasn't varied for this case."], "doubts": ["Some of these results are doubtful; see the notes after them."], "reacting_bonds": {"site_and_mechanism": "NH₂ goes to the In rest atom and NH₂ to the In adatom", "bonds_to_form": ["N121–In3", "N122–In119"], "bonds_to_break": ["N121–N122"]}, "outcome": "One saddle was found on the path.", "values": [{"quantity": "barrier", "definition": "The energy of the saddle less that of the adsorbed complex. The path itself starts 0.28 eV above the latter, and no barrier between those two was calculated.", "eV": {"r²SCAN+rVV10": 1.06, "HSE06-D3(BJ)": 1.48, "rev-vdW-DF2": 1.03, "RPBE": 1.02}, "agreement": "The slab's 3 methods with dispersion span 0.45 eV, or 42% of r²SCAN+rVV10's value.", "zero_point_term_to_add_eV": {"r²SCAN+rVV10": -0.14}}, {"quantity": "saddle's energy from the gas", "definition": "The energy of the saddle less that of the reactants apart. It's negative where the saddle lies below the gas's level.", "eV": {"r²SCAN+rVV10": -0.85, "HSE06-D3(BJ)": -0.53, "rev-vdW-DF2": -0.89, "RPBE": -0.34}, "agreement": "The slab's 3 methods with dispersion agree on the sign, and span 0.36 eV, or 42% of r²SCAN+rVV10's value. RPBE, without dispersion, has the same sign as r²SCAN+rVV10.", "zero_point_term_to_add_eV": {"r²SCAN+rVV10": -0.06}}, {"quantity": "reverse barrier", "definition": "The energy of the saddle less that of the path's end.", "eV": {"r²SCAN+rVV10": 2.89, "HSE06-D3(BJ)": 3.08, "rev-vdW-DF2": 2.41, "RPBE": 2.43}, "agreement": "The slab's 3 methods with dispersion span 0.67 eV, or 23% of r²SCAN+rVV10's value.", "zero_point_term_to_add_eV": {"r²SCAN+rVV10": -0.03}}, {"quantity": "adsorption energy", "definition": "The energy of the adsorbed complex less that of the reactants apart. It's negative where the gas binds. The value includes a change of the surface's own, in which In4–In119 and In6–In119 parted. Only places near the reacting sites were searched.", "eV": {"r²SCAN+rVV10": -1.92, "HSE06-D3(BJ)": -2.02, "rev-vdW-DF2": -1.92, "RPBE": -1.35}, "agreement": "The slab's 3 methods with dispersion agree on the sign, and span 0.10 eV, or 5% of r²SCAN+rVV10's value. RPBE, without dispersion, has the same sign as r²SCAN+rVV10.", "zero_point_term_to_add_eV": {"r²SCAN+rVV10": 0.08}}, {"quantity": "reaction energy", "definition": "The energy of the path's end less that of the reactants apart. It's negative where the step releases energy. The product is the minimum in which this path ends, and may not be the lowest.", "eV": {"r²SCAN+rVV10": -3.74, "HSE06-D3(BJ)": -3.61, "rev-vdW-DF2": -3.3, "RPBE": -2.77}, "agreement": "The slab's 3 methods with dispersion agree on the sign, and span 0.44 eV, or 12% of r²SCAN+rVV10's value. RPBE, without dispersion, has the same sign as r²SCAN+rVV10.", "zero_point_term_to_add_eV": {"r²SCAN+rVV10": -0.03}}, {"quantity": "reaction energy to the lowest product found", "definition": "The same equation's energy, to the lowest product of a separate search over sites and conformers, which a learned potential proposed and DFT relaxed. No path to that product was calculated. This case's series take this value. Its route or site, before it relaxed: NH₂ goes to the In rest atom and NH₂ to the In adatom. In it In3 is bonded to N17, N15, N13, N121 and In118; In119 is bonded to N122, In6, In1 and In4; N121 is bonded to H125, H126, In3 and In118; N122 is bonded to H124, H123, In4 and In119.", "eV": {"r²SCAN+rVV10": -4.04, "HSE06-D3(BJ)": -3.9, "rev-vdW-DF2": -3.62, "RPBE": -2.92}, "agreement": "The slab's 3 methods with dispersion agree on the sign, and span 0.42 eV, or 10% of r²SCAN+rVV10's value. RPBE, without dispersion, has the same sign as r²SCAN+rVV10."}], "rate_constants": {"about": "log₁₀ of rates in s⁻¹ over one saddle at one site, by harmonic transition-state theory. Each takes its method's energies, and r²SCAN+rVV10's quantum vibrations of the atoms that the zero-point terms cover, with those under 50 cm⁻¹ raised to that. The spread is that of the methods with dispersion. It isn't the whole error, since tunnelling, other paths, anharmonic motion and the other atoms' entropy are left out. None is given where a barrier is too low for the theory, or from a molecule that the method binds by under 3kT. They haven't been checked against measurements, and aren't rates of growth or etching.", "tables": [{"of": "From the adsorbed complex over the saddle. The molecule can desorb instead, so this doesn't rank gases by how readily they react.", "rates": [{"celsius": 400, "log10_per_second": {"r²SCAN+rVV10": 6.4, "HSE06-D3(BJ)": 3.3, "rev-vdW-DF2": 6.7, "RPBE": 6.8}, "spread_in_decades": 3.4}, {"celsius": 550, "log10_per_second": {"r²SCAN+rVV10": 7.8, "HSE06-D3(BJ)": 5.3, "rev-vdW-DF2": 8.0, "RPBE": 8.1}, "spread_in_decades": 2.7}, {"celsius": 700, "log10_per_second": {"r²SCAN+rVV10": 8.8, "HSE06-D3(BJ)": 6.6, "rev-vdW-DF2": 8.9, "RPBE": 9.0}, "spread_in_decades": 2.3}]}, {"of": "Backwards from the path's end over the saddle.", "rates": [{"celsius": 400, "log10_per_second": {"r²SCAN+rVV10": -7.7, "HSE06-D3(BJ)": -9.1, "rev-vdW-DF2": -4.2, "RPBE": -4.3}, "spread_in_decades": 4.9}, {"celsius": 550, "log10_per_second": {"r²SCAN+rVV10": -3.8, "HSE06-D3(BJ)": -4.9, "rev-vdW-DF2": -0.9, "RPBE": -1.0}, "spread_in_decades": 4.0}, {"celsius": 700, "log10_per_second": {"r²SCAN+rVV10": -1.0, "HSE06-D3(BJ)": -2.0, "rev-vdW-DF2": 1.4, "RPBE": 1.3}, "spread_in_decades": 3.4}]}]}, "notes": ["HSE06-D3(BJ)'s values are less sure, since the program warned of the saddle, the path's end and the adsorbed complex (gap may close, dispersion reference change).", "In rev-vdW-DF2 the atoms' moments differ much from r²SCAN+rVV10's in the surface before the step.", "In RPBE the atoms' moments differ much from r²SCAN+rVV10's in the surface before the step."], "states": {"about": "All of these are r²SCAN+rVV10's, unless a key names another method. An atom's number is its place in the cell, and a bonded neighbour is any atom within about 1.3 times the sum of the covalent radii, which at a saddle can be a mere contact. Energies count from the surface before the step, with any arriving gas far away. An imaginary wavenumber is from DFT's curvature along a direction that the optimiser's model gave, so its size is a lower limit. Stiff vibrations are the harmonic ones above 1300 cm⁻¹, of the atoms around the reacting bonds alone. Atoms' moments are Hirshfeld's. A slab's gap and edges are those of the whole thin slab at its k-points, surface states and underside included, so they aren't the material's own. Those points omit Γ, so they can overstate even the slab's gap, and serve only to compare states. Where a molecule has no bound empty level, its LUMO is a state of its box. The dipole is the whole cell's, and is positive where its positive end is on top.", "in_order": [{"state": "the surface before the step", "is": "a minimum", "bonded_neighbours_Å": {"In3": "N17 2.11, N15 2.11, N13 2.11", "In119": "In1 2.82, In4 2.84, In6 2.84"}, "bader_charges_e": {"In3": 1.45, "In119": 0.04}, "gap_eV": {"r²SCAN+rVV10": 0.1, "HSE06-D3(BJ)": 0.28}, "band_edges_from_the_vacuum_eV": {"r²SCAN+rVV10": {"highest_filled": -4.46, "lowest_empty": -4.36}, "HSE06-D3(BJ)": {"highest_filled": -4.49, "lowest_empty": -4.21}}, "dipole_e_Å": 1.6}, {"state": "the arriving gas", "is": "a molecule of N₂H₄", "lengths_Å": {"N121–N122": 1.43}, "stiff_vibrations_per_cm": [1305, 1338, 1673, 1688, 3439, 3453, 3548, 3554], "bonded_neighbours_Å": {"N121": "H125 1.01, H126 1.02, N122 1.43", "N122": "H123 1.01, H124 1.02, N121 1.43"}, "bader_charges_e": {"N121": -0.69, "N122": -0.69}, "homo_lumo_gap_eV": {"r²SCAN+rVV10": 5.76, "HSE06-D3(BJ)": 6.3}}, {"state": "the adsorbed complex", "is": "a minimum off the path, the lowest that was found with the gas whole, which may lie at another site", "energy_eV": -1.92, "lengths_Å": {"N121–N122": 1.45, "N121–In3": 2.44, "N122–In6": 2.53}, "stiff_vibrations_per_cm": [1410, 1604, 1621, 3205, 3235, 3444, 3452], "bonded_neighbours_Å": {"In3": "N13 2.12, N15 2.13, N17 2.13, N121 2.44", "In6": "N17 2.11, N16 2.12, N20 2.13, N122 2.53", "N121": "H126 1.02, H125 1.03, N122 1.45, In3 2.44", "N122": "H124 1.02, H123 1.03, N121 1.45, In6 2.53"}, "bader_charges_e": {"In3": 1.52, "In6": 1.51, "N121": -0.77, "N122": -0.76, "sum over the atoms from the gas": 0.03}, "gap_eV": {"r²SCAN+rVV10": 0.31, "HSE06-D3(BJ)": 0.4}, "dipole_e_Å": 2.02, "other_bonds_since_the_reactants": "In6–N122, In9–In119 and In11–In119 formed, and In4–In119 and In6–In119 parted"}, {"state": "the path's start", "is": "a minimum", "energy_eV": -1.63, "lengths_Å": {"N121–In3": 2.34, "N122–In119": 2.84, "N121–N122": 1.43}, "other_bonds_since_the_reactants": "In11–In119 and In118–In119 formed, and In4–In119 and In6–In119 parted"}, {"state": "the saddle", "is": "a saddle", "energy_eV": -0.85, "lengths_Å": {"N121–In3": 2.22, "N122–In119": 2.28, "N121–N122": 1.9}, "angles_deg": {"N122–N121–In3": 113, "N121–N122–In119": 133}, "imaginary_wavenumber_per_cm": 467, "stiff_vibrations_per_cm": [1497, 1527, 3380, 3412, 3494, 3517], "bonded_neighbours_Å": {"In3": "N13 2.13, N15 2.15, N17 2.16, N121 2.22", "In119": "N122 2.28, In11 3.03, In1 3.04, In118 3.48", "N121": "H125 1.02, H126 1.02, In3 2.22", "N122": "H124 1.02, H123 1.02, In119 2.28"}, "bader_charges_e": {"In3": 1.57, "In119": 0.27, "N121": -0.95, "N122": -0.88, "sum over the atoms from the gas": -0.35}, "moments_muB": {"cell": 0.0, "N121": 0.12}, "gap_eV": {"r²SCAN+rVV10": 0.29, "HSE06-D3(BJ)": 0.38}, "dipole_e_Å": 1.94, "other_bonds_since_the_reactants": "In11–In119 and In118–In119 formed, and In4–In119 and In6–In119 parted"}, {"state": "the path's end", "is": "a minimum", "energy_eV": -3.74, "lengths_Å": {"N121–In3": 2.2, "N122–In119": 2.25, "N121–N122": 3.26}, "stiff_vibrations_per_cm": [1538, 1540, 3425, 3448, 3515, 3544], "bonded_neighbours_Å": {"In3": "N15 2.14, N17 2.15, N13 2.15, N121 2.20", "In119": "N122 2.25, N121 2.26, In11 2.90, In1 2.96, In118 3.27", "N121": "H126 1.02, H125 1.02, In3 2.20, In119 2.26", "N122": "H124 1.02, H123 1.02, In119 2.25, In118 2.31"}, "bader_charges_e": {"In3": 1.56, "In119": 0.64, "N121": -1.28, "N122": -1.24, "sum over the atoms from the gas": -1.09}, "gap_eV": {"r²SCAN+rVV10": 0.34, "HSE06-D3(BJ)": 0.41}, "dipole_e_Å": 2.17, "other_bonds_since_the_reactants": "In11–In119, In118–In119, In118–N122 and In119–N121 formed, and In4–In119 and In6–In119 parted"}]}, "structures": {"about": "Positions in Å of the reacting groups and the atoms that hold them, with the vacuum along +z. The slab is periodic in its plane, so two bonded atoms may be printed a cell apart. The minima and saddles are r²SCAN+rVV10's.", "the path's start": "In1 4.01 -0.05 17.62; In3 0.99 1.74 17.10; In11 1.04 -1.73 17.36; N13 2.07 0.01 16.53; N15 -1.08 1.78 16.59; N17 2.01 3.56 16.62; In118 -0.90 -1.80 19.55; In119 2.56 -1.38 20.14; N121 0.66 1.81 19.42; N122 1.69 1.32 20.30; H123 2.57 1.72 20.01; H124 1.50 1.63 21.25; H125 -0.15 1.20 19.53; H126 0.37 2.77 19.64", "the saddle": "In1 4.01 -0.06 17.58; In3 0.99 1.76 17.22; In11 1.02 -1.73 17.32; N13 2.04 0.04 16.55; N15 -1.07 1.77 16.59; N17 2.01 3.57 16.60; In118 -0.92 -1.81 19.58; In119 2.50 -1.27 19.93; N121 0.76 2.11 19.40; N122 1.58 0.75 20.45; H123 2.29 1.32 20.91; H124 0.83 0.65 21.14; H125 -0.22 2.02 19.68; H126 1.08 3.01 19.76", "the path's end": "In1 3.98 -0.05 17.43; In3 0.98 1.76 17.19; In11 0.96 -1.75 17.28; N13 2.03 0.02 16.48; N15 -1.07 1.77 16.58; N17 2.01 3.56 16.61; In118 -0.97 -1.70 19.58; In119 2.08 -0.51 19.65; N121 1.07 1.50 19.38; N122 0.58 -1.16 21.20; H123 0.30 -0.47 21.90; H124 0.86 -1.99 21.72; H125 0.11 1.53 19.73; H126 1.55 2.28 19.81"}, "notes_on_the_results": {"doubts": ["The program warned of the lowest product in HSE06-D3(BJ) (gap may close).", "In the lowest product the surface's own In10–In118 parted too. The equation doesn't show that, and its energy includes it.", "The single point of the saddle has a force of 0.15 eV/Å, where the run that made its structure had 0.01. That run had no spin, and the single point has moments."]}, "run_times": ["relaxations with the learned potential PET-MAD and D3(BJ) (120 atoms): 31 s on 8 vCPUs (AMD EPYC).", "search for the step's paths with the learned potential PET-MAD and D3(BJ) (126 atoms): 1,392 s on 16 vCPUs (Intel Xeon).", "r²SCAN+rVV10 relaxation in our DFT code, with the learned potential PET-MAD choosing the steps, 7 runs (120 to 126 atoms): 112 to 761 s each on 16 vCPUs (AMD EPYC, Intel Xeon).", "r²SCAN+rVV10 single point in our DFT code, with a search for lower electronic states, 10 runs (120 to 126 atoms): 350 to 1,886 s each on 16 vCPUs (AMD EPYC, Intel Xeon, Intel Xeon 6975P-C).", "r²SCAN+rVV10 relaxation of a molecule in our DFT code, with the learned potential PET-MAD choosing the steps (6 atoms): 15 s on 8 vCPUs (AMD EPYC).", "r²SCAN+rVV10 single point of a molecule in our DFT code, with a search for lower electronic states (6 atoms): 13 s on 8 vCPUs (AMD EPYC).", "r²SCAN+rVV10 search for saddles and their ends in our DFT code, with the learned potential PET-MAD choosing the steps (126 atoms): 4,888 s on 16 vCPUs (Intel Xeon).", "search for the lowest product with the learned potential PET-MAD and D3(BJ) (126 atoms): 397 s on 16 vCPUs (Intel Xeon).", "rev-vdW-DF2 single point in our DFT code, with a search for lower electronic states, 2 runs (120 to 126 atoms): 359 to 444 s each on 16 vCPUs (AMD EPYC, AMD EPYC 9755).", "RPBE single point in our DFT code, with a search for lower electronic states, 2 runs (120 to 126 atoms): 407 to 846 s each on 16 vCPUs (AMD EPYC 9755, Intel Xeon).", "HSE06-D3(BJ) single point in our DFT code, with a search for lower electronic states, 2 runs (120 to 126 atoms): 33 to 36 s each on one H100.", "rev-vdW-DF2 single point of a molecule in our DFT code, with a search for lower electronic states (6 atoms): 37 s on 8 vCPUs (Intel Xeon).", "RPBE single point of a molecule in our DFT code, with a search for lower electronic states (6 atoms): 21 s on 8 vCPUs (Intel Xeon).", "HSE06-D3(BJ) single point of a molecule in our DFT code, with a search for lower electronic states (6 atoms): 41 s on 8 vCPUs (Intel Xeon).", "rev-vdW-DF2 single points on 3 structures in our DFT code, with a search for lower electronic states (126 atoms): 982 s on 16 vCPUs (AMD EPYC).", "RPBE single points on 3 structures in our DFT code, with a search for lower electronic states (126 atoms): 932 s on 16 vCPUs (AMD EPYC).", "HSE06-D3(BJ) single points on 3 structures in our DFT code, with a search for lower electronic states (126 atoms): 5,902 s on 32 vCPUs (Intel Xeon).", "r²SCAN+rVV10 force constants by finite differences in our DFT code, 4 runs (120 to 126 atoms): 1,024 to 2,121 s each on 16 vCPUs (AMD EPYC).", "r²SCAN+rVV10 force constants by finite differences in our DFT code (6 atoms): 208 s on 8 vCPUs (AMD EPYC 9755)."]}